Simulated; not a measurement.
{"formula": "AgBiS2", "space_group": "R-3m", "property": "refractive index and optical absorption", "method": {"name": "r²SCAN with spin–orbit coupling, by independent particles, with the shift that would give HSE06's gap without the coupling, and without excitons, local fields or phonons", "program": "dft", "known_error": "In our tests it missed 15 measured gaps of compounds of Tl, Pb or Bi by 0.4 eV on average, mostly too low, and eight refractive indices were 4% too high."}, "notes": ["Each transition is smeared by 0.1 eV, which limits how well an onset is placed.", "The remaining notes are on the crystal's structure and ground state.", "A measured crystal that otherwise matches it is reported with a distortion to a lower symmetry, which the calculated one lacks.", "A real form can lie above another if it is made at high pressure or temperature. DFT can also misrank two forms, as r²SCAN puts rutile above anatase, and hcp Co above bcc.", "r²SCAN puts Cu's and Ag's filled d levels too high, so such a compound's gap is typically 0.6 to 1.1 eV too narrow, and can close.", "With spin–orbit coupling a gap in r²SCAN is usually too narrow, so it needn't be nearer the real one than the gap without."], "values": {"refractive_index_at_long_wavelengths": 4.09, "electronic_permittivity": 16.7, "refractive_index_at_589_nm": 5.05, "refractive_index_at_589_nm_by_polarisation": {"across c": 4.95, "along c": 5.29}, "birefringence_at_long_wavelengths": 0.263, "birefringence_at_589_nm": 0.34, "abbe_number": null, "onset_of_direct_absorption_at_1_per_μm_eV": 1.37, "onset_above_band_gap_eV": 0.68, "onset_of_direct_absorption_at_10_per_μm_eV": 1.64, "direct_absorption_at_589_nm_per_μm": 34, "efficiency_of_an_ideal_solar_cell_0.5_μm_thick_by_direct_absorption_percent": 12.6}, "structure": {"cell": {"a": 4.027, "c": 19.014}, "sites": [["Ag", "3a", 0, 0, 0], ["Bi", "3b", 0, 0, 0.5], ["S", "6c", 0, 0, 0.2524]], "relaxed_in": "r²SCAN", "starting_structure": "a measured one from the Crystallography Open Database"}, "ground_state": {"method": "r²SCAN", "program": "dft", "energy_above_hull_meV_per_atom": 10, "magnetic_order": "none"}, "notes_on_the_results": {"notes": ["Every transition is moved up by 0.31 eV, which without the coupling would make the least direct gap 1.85 eV, as in HSE06. The coupling narrows r²SCAN's least direct gap by 0.48 eV, to 1.06 eV, which the shift makes 1.37 eV. It narrows r²SCAN's band gap by 0.41 eV, and the same change turns the 1.11 eV in HSE06 into 0.70 eV.", "All polarisations reach 1 per μm together, at 1.37 eV.", "Up to 8 eV, the mean ε₂, smoothed, has peaks of 29 at 2.6 eV, 19 at 3.9 eV and 3.8 at 6.9 eV.", "Light of 589 nm lies above the direct gap, so the index there is the real part of a complex one, which we haven't tested and which can change fast with the wavelength. The mean index doesn't rise from 656 nm to 486, where it is 5.31 and 4.81, so it has no Abbe number.", "Sunlight (AM1.5G) offers 60.8 mA/cm² above the band gap of 0.70 eV, of which a film 500 nm thick on a mirror, with no reflection at its front, absorbs 33.9 by direct transitions. With only the radiative loss of a perfect absorber with that gap, a film's efficiency would be 12.6%. With so indirect a gap a real film also absorbs with a phonon's help, as silicon does, and could be far more efficient.", "Without the coupling, by the same functional and shift, absorption would reach 1 per μm at 1.85 eV, which is 0.74 eV above its band gap of 1.11 eV; the spread between polarisations would be 0.20 eV; at 589 nm the absorption would be 2.1 per μm and the index 5.06; a film's efficiency would be 12.5%.", "The remaining notes are on the crystal's structure and ground state.", "The crystal's relaxation began in space group P-3m1 with 12 atoms in the primitive cell, and ended within 0.03 Å of the higher symmetry of space group R-3m.", "The crystal lies 10 meV per atom above another structure of this formula, one from our own calculations in space group P3_121."]}, "run_times": {"this_property": ["r²SCAN single point (4 atoms, 108 k-points): 5 s on 4 vCPUs (AMD EPYC).", "HSE06 single point with band energies (4 atoms, 196 k-points, bands at 6 k-points): 14 s on 16 vCPUs (AMD EPYC).", "HSE06 single point (4 atoms, 196 k-points): 13 s on 16 vCPUs (AMD EPYC).", "r²SCAN+SOC single point with band energies (4 atoms, 196 k-points, with a search for the band edges over many further k-points): 6 s on 16 vCPUs (AMD EPYC).", "r²SCAN+SOC single point with independent-particle optics (4 atoms, 500 k-points, 32,000-point k-mesh for the optics, 36 empty bands): 19 min on 16 vCPUs (AMD EPYC).", "r²SCAN single point with independent-particle optics (4 atoms, 500 k-points, 32,000-point k-mesh for the optics, 18 empty bands): 72 s on 16 vCPUs (AMD EPYC).", "r²SCAN single point with independent-particle optics (4 atoms, 392 k-points, 18 empty bands): 80 s on 4 vCPUs (AMD EPYC).", "Together these used 5.6 vCPU-hours."]}}